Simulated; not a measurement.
{"formula": "K2HfF6", "space_group": "Fm-3m", "property": "effective masses", "method": {"name": "r²SCAN without spin–orbit coupling or phonons, as the bare bands' conductivity masses, averaged over each edge's carriers at 300 K", "program": "The DFT code and BoltzTraP2 26.3.1", "known_error": "We have no test on bands as narrow as its holes', whose masses depend strongly on the functional, and whose real carriers often hop as small polarons, while in our tests the electrons' masses of 12 semiconductors were 8% off HSE06's."}, "notes": ["The distance to the next band is the least at one k-point, among the states within 0.1 eV of the edge.", "The remaining notes are on the crystal's structure and ground state.", "A real form can lie above another if it is made at high pressure or temperature. DFT can also misrank two forms, as r²SCAN puts rutile above anatase, and hcp Co above bcc.", "The gap of a halide in r²SCAN is typically 25 to 35% too narrow, by our tests."], "values": {"electron_mass_mₑ": 0.58, "electron_density_of_states_mass_mₑ": 0.57, "effective_density_of_conduction_states_at_300_K_per_cm3": 1.1e+19, "conduction_bottom_at": "Γ", "distance_to_the_next_conduction_band_eV": 0.48, "hole_mass_mₑ": 7.9, "hole_density_of_states_mass_mₑ": 24, "effective_density_of_valence_states_at_300_K_per_cm3": 2.9e+21, "valence_top_at": "Γ", "distance_to_the_next_valence_band_eV": 0.0}, "structure": {"cell": {"a": 8.506}, "sites": [["K", "8c", 0.25, 0.25, 0.25], ["Hf", "4a", 0, 0, 0], ["F", "24e", 0.2342, 0, 0]], "relaxed_in": "r²SCAN", "starting_structure": "a calculated one from the Materials Project"}, "ground_state": {"method": "r²SCAN", "program": "dft", "energy_above_hull_meV_per_atom": 92, "magnetic_order": "none"}, "notes_on_the_results": {"notes": ["Three bands meet at the valence top, to within 5 meV.", "The remaining notes are on the crystal's structure and ground state.", "The crystal lies 92 meV per atom above another structure of this formula, one from the Materials Project in space group C2/c."]}, "run_times": {"this_property": ["r²SCAN single point with band energies, 4 runs (9 atoms, 4×4×4 k-mesh): from 5 s (bands at 1 k-point) to 13 s (bands at 112 k-points) on 4 vCPUs (AMD EPYC), summing to 34 s.", "r²SCAN single point with band energies, 2 runs (9 atoms, 4×4×4 k-mesh, bands at 320 k-points): 7 to 8 s each on 16 vCPUs (AMD EPYC).", "BoltzTraP2, band interpolation and Boltzmann transport (9 atoms, 8 bands, 154 irreducible k-points): 9 s on 4 vCPUs (AMD EPYC).", "Together these used 6.9 vCPU-minutes."]}}